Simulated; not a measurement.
{"formula": "TaF5", "space_group": "Pnma", "property": "Bader charges", "method": {"name": "r²SCAN+rVV10, with Bader's analysis of the density", "program": "our DFT code", "known_error": "In our tests on over 100 crystals, our DFT code's and VASP's mean charges of an element differed by 0.01 e in the median, and by about 0.3 e at most, in perchlorates, where our DFT code's match a calculation with all the electrons."}, "notes": ["Sites are numbered by element in the order of the structure's list, and are given only where an element's atoms differ by 0.05 e or more.", "A Bader charge is not an oxidation state: in a salt it's usually smaller, and in an alloy it also counts how the atoms share the space.", "Our own script averages the atoms' charges, and gives any maximum of the density on a bond between two like atoms of a non-metal or metalloid to those atoms.", "The values leave out spin–orbit coupling.", "The remaining notes are on the crystal's structure and ground state.", "The gap of a halide in r²SCAN+rVV10 is typically 25 to 35% too narrow, by our tests."], "caution": "The crystal's structure or ground state is in some doubt; see the notes after the results.", "structure": {"cell": {"a": 13.38, "b": 5.622, "c": 4.806}, "sites": [["Ta", "4c", 0.0943, 0.25, 0.1776], ["F", "4a", 0, 0, 0], ["F", "4c", 0.1461, 0.25, 0.8172], ["F", "4c", 0.493, 0.25, 0.0552], ["F", "8d", 0.1717, 0.0058, 0.308]], "relaxed_in": "r²SCAN+rVV10", "starting_structure": "a guess, made by putting other elements into another crystal's structure, and relaxing or resizing it with learned potentials"}, "values": {"mean_charges_e": {"Ta": 3.27, "F": -0.65}, "charges_of_unlike_sites_e": {"F1": -0.75, "F2": -0.65, "F3": -0.65, "F4": -0.61}, "mean_basin_volumes_Å3": {"Ta": 8.9, "F": 15.1}}, "ground_state": {"method": "r²SCAN+rVV10", "program": "our DFT code", "energy_above_hull_meV_per_atom": 16, "magnetic_order": "none"}, "notes_on_the_results": {"notes": ["The basins leave out 7% of the cell, where the density is under 0.001 electrons per bohr³.", "The remaining notes are on the crystal's structure and ground state.", "The crystal's relaxation began in space group P2_12_12_1 with 24 atoms in the primitive cell, and ended within 0.03 Å of the higher symmetry of space group Pnma.", "The crystal lies 16 meV per atom above another structure of this formula, a measured one (COD 1528377) in space group C2/m."]}, "run_times": {"this_property": ["Our DFT code, r²SCAN+rVV10 single point with Bader charges (24 atoms, 120 k-points): 19 s on 16 vCPUs (AMD EPYC)."]}}